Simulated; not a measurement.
{"formula": "NbIr3Ga2", "space_group": "P4/mmm", "property": "orbital make-up of the electronic states", "method": {"name": "r²SCAN, with Löwdin's projections of the states", "program": "our DFT code", "known_error": "In our tests on 61 crystals, our DFT code and VASP agreed within 0.05 eV on a centre and 1 point on a share nine times in ten, but another choice of orbitals often changes a share by 10 to 60% of itself, and typically moves a centre by 0.1 eV, or by 0.3 for an early metal's d and 0.7 for a metal's p."}, "notes": ["Our DFT code projects the states on free atoms' orbitals, made orthogonal by Löwdin's method, and our own script averages over energy, so counts and shares are approximate.", "A shell's centre is the mean energy of the middle 80% of its filled states, over all its element's atoms, and its marks are the means around their 10% and 90% points. Its count includes its share of the bonds, so a formally empty shell has one too.", "Energies are from the Fermi level, and states are counted down to −12 eV, or −17 for Nb 4d, Ga 4s and Ga 4p. A shell may have gaps between its marks, so its centre is a mean and needn't be a level. Weight in a distant band can pull a mark far out, and the centre too.", "Densities of states are of both spins, and are converged to about 5%, except beside narrow peaks and in dips. Those at the Fermi level are averaged over about 0.1 eV, so beside a steep edge they take in its tail.", "The rest of the states lies in shells that aren't named, such as most elements' outer s, or in no orbital, as between the atoms. Most metals' empty p shells aren't projected on, so their neighbours' counts and shares take in part of that weight.", "These states are calculated without spin–orbit coupling, which would split Ir 5d."], "values": {"filled_shells": {"Nb 4d": {"electrons_per_atom": 4.1, "centre_eV": -2.76, "lower_mark_eV": -5.3, "upper_mark_eV": -0.5}, "Ir 5d": {"electrons_per_atom": 8.0, "centre_eV": -3.26, "lower_mark_eV": -5.8, "upper_mark_eV": -1.3}, "Ga 4s": {"electrons_per_atom": 1.0, "centre_eV": -8.42, "lower_mark_eV": -11.1, "upper_mark_eV": -4.2}, "Ga 4p": {"electrons_per_atom": 2.2, "centre_eV": -5.17, "lower_mark_eV": -9.4, "upper_mark_eV": -1.6}}, "states_at_the_fermi_level_per_eV_per_atom": 0.28, "mean_states_per_eV_per_atom_in_ranges_from_the_fermi_level": {"−1.5 to 0 eV": 0.6, "−0.3 to 0 eV": 0.32, "0 to 0.3 eV": 0.25, "0 to 1.5 eV": 0.45}, "shares_at_the_fermi_level_percent": {"Ir 5d": 42, "Nb 4d": 41, "Ga 4p": 9, "Ga 4s": 1, "the rest": 7}, "states_at_the_fermi_level_per_eV_per_atom_of_its_element": {"Nb 4d": 0.68, "Ir 5d": 0.24, "Ga 4s": 0.011, "Ga 4p": 0.073}}, "structure": {"cell": {"a": 2.922, "c": 10.167}, "sites": [["Nb", "1a", 0, 0, 0], ["Ir", "1d", 0.5, 0.5, 0.5], ["Ir", "2h", 0.5, 0.5, 0.1887], ["Ga", "2g", 0, 0, 0.3424]], "relaxed_in": "r²SCAN", "starting_structure": "a calculated one from the Alexandria database"}, "ground_state": {"method": "r²SCAN", "program": "our DFT code", "energy_above_hull_meV_per_atom": 39, "magnetic_order": "none"}, "notes_on_the_results": {"notes": ["Within 1.5 eV of the Fermi level the density of states, per eV and atom and averaged over about 0.1 eV, is highest (0.96) at −1.45 eV. Within 1.5 eV of the Fermi level it is lowest (0.21) at +0.45 eV."]}, "run_times": {"this_property": ["Our DFT code, r²SCAN single point with density of states (6 atoms, 576 k-points, 3,388-point k-mesh for the density of states): 32 s on 4 vCPUs (AMD EPYC)."]}}